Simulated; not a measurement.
{"formula": "Ta4RuRh5", "space_group": "P-1", "property": "Bader charges", "method": {"name": "r²SCAN, with Bader's analysis of the density", "program": "our DFT code", "known_error": "In our tests on over 100 crystals, our DFT code's and VASP's mean charges of an element differed by 0.01 e in the median, and by about 0.3 e at most, in perchlorates, where our DFT code's match a calculation with all the electrons."}, "notes": ["Sites are numbered by element in the order of the structure's list, and are given only where an element's atoms differ by 0.05 e or more.", "A Bader charge is not an oxidation state: in a salt it's usually smaller, and in an alloy it also counts how the atoms share the space.", "Our own script averages the atoms' charges, and gives any maximum of the density on a bond between two like atoms of a non-metal or metalloid to those atoms.", "Electrons between the atoms, as in an electride, count as an atom's unless the density has a maximum there.", "The values leave out spin–orbit coupling."], "values": {"mean_charges_e": {"Ta": 1.35, "Ru": -0.85, "Rh": -0.91}, "charges_of_unlike_sites_e": {"Rh1": -0.64, "Rh2": -0.99, "Rh3": -0.96}, "mean_basin_volumes_Å3": {"Ta": 13.2, "Ru": 16.8, "Rh": 16.8}}, "structure": {"cell": {"a": 4.722, "b": 5.543, "c": 6.395, "alpha": 75.57, "beta": 73.67, "gamma": 77.04}, "sites": [["Ta", "2i", 0.1902, 0.3109, 0.6329], ["Ta", "2i", 0.3623, 0.1282, 0.1902], ["Ru", "1a", 0, 0, 0], ["Rh", "1c", 0, 0.5, 0], ["Rh", "2i", 0.2261, 0.8175, 0.5896], ["Rh", "2i", 0.3922, 0.5962, 0.211]], "relaxed_in": "r²SCAN", "starting_structure": "a calculated one from the Alexandria database"}, "ground_state": {"method": "r²SCAN", "program": "our DFT code", "energy_above_hull_meV_per_atom": 46, "magnetic_order": "none"}, "run_times": {"this_property": ["Our DFT code, r²SCAN single point with Bader charges (10 atoms, 616 k-points): 30 s on 16 vCPUs (AMD EPYC)."]}}